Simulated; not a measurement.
{"material": "amorphous Ti₅₃Ta₃₀Al₁₇ oxide", "nominal_atomic_percent": {"Al": 5.55, "O": 67.37, "Ta": 9.79, "Ti": 17.29}, "how_its_cells_were_made": "The learned potential PET-MAD-S 1.6 cooled 6 melts of about 102 atoms (starting temperature 3500 to 4400 K) at 77 to 98 K/ps, with its pressure corrected to DFT's, to 45% of their starting temperature, and then to 300 K in a few ps. VASP, in r²SCAN+rVV10 without spin, then relaxed each glass's atoms and volume at 0 K. Springs kept the hot anions from pairing. So fast a quench leaves more disorder than a real glass has, and the composition may really crystallise or unmix.", "cell": "Number 3 of 6. One cell's values scatter about the glass's.", "atoms_in_the_cell": {"Al": 5, "O": 66, "Ta": 9, "Ti": 18}, "structure": {"method": "A learned potential's quench, last relaxed in r²SCAN+rVV10 by our DFT code.", "cubic_cell_side_angstrom": 10.536, "positions_angstrom": {"Al": [[8.62, 5.44, 0.59], [7.02, 3.15, 4.28], [7.49, 6.19, 8.61], [2.0, 0.04, 3.84], [3.01, 3.62, 1.33]], "O": [[8.31, 9.03, 5.25], [0.24, 5.85, 9.83], [4.87, 3.54, 0.41], [9.93, 5.63, 1.76], [4.24, 6.87, 3.8], [0.81, 3.11, 4.18], [2.8, 4.99, 0.14], [0.6, 0.42, 8.1], [5.41, 5.99, 0.78], [6.88, 7.59, 7.71], [2.67, 2.1, 0.53], [8.79, 5.49, 7.65], [6.71, 1.54, 5.05], [4.99, 5.81, 6.18], [4.4, 3.2, 5.27], [2.0, 2.77, 6.52], [4.0, 6.69, 8.75], [3.14, 1.32, 3.41], [7.8, 6.76, 10.29], [4.14, 0.64, 5.78], [2.6, 10.04, 10.24], [9.36, 8.18, 2.89], [8.05, 6.35, 5.1], [3.54, 1.13, 8.28], [3.1, 9.09, 3.79], [1.37, 8.35, 8.54], [7.48, 1.56, 0.35], [9.75, 7.77, 6.83], [6.1, 2.43, 2.83], [5.66, 2.01, 7.38], [2.49, 5.36, 4.84], [6.19, 4.73, 3.82], [3.74, 3.94, 8.3], [2.37, 7.45, 0.37], [7.4, 3.64, 6.1], [7.52, 4.54, 1.59], [1.07, 5.63, 7.27], [10.32, 5.44, 4.64], [1.25, 0.29, 5.4], [8.68, 3.62, 4.0], [5.54, 10.45, 3.45], [10.38, 8.61, 0.37], [4.91, 8.47, 0.07], [8.8, 4.22, 9.85], [3.96, 4.24, 2.72], [9.73, 2.79, 1.53], [6.27, 8.02, 2.59], [7.38, 9.45, 0.41], [1.53, 6.89, 2.65], [8.28, 0.21, 2.48], [6.23, 5.03, 8.79], [8.3, 1.69, 8.64], [1.43, 4.27, 1.93], [4.98, 0.62, 1.1], [9.98, 0.5, 0.11], [5.37, 8.71, 5.75], [5.63, 0.27, 9.29], [8.91, 9.48, 8.69], [4.14, 9.06, 8.02], [0.26, 2.97, 9.13], [7.02, 10.37, 7.27], [9.25, 1.29, 6.17], [0.8, 7.92, 5.03], [10.17, 3.7, 6.64], [0.71, 10.32, 2.69], [2.89, 7.52, 6.27]], "Ta": [[5.06, 0.03, 7.36], [5.04, 8.7, 3.9], [10.21, 3.99, 2.91], [4.44, 4.98, 4.53], [4.6, 5.02, 9.63], [9.4, 7.61, 4.68], [9.75, 9.76, 1.8], [9.33, 2.35, 10.19], [1.29, 6.0, 0.88]], "Ti": [[4.55, 7.35, 7.03], [3.27, 8.42, 9.73], [3.74, 0.93, 10.32], [1.18, 4.21, 5.61], [1.12, 7.44, 7.0], [0.52, 1.36, 6.59], [7.58, 1.77, 6.66], [8.15, 8.77, 7.09], [7.41, 0.15, 9.52], [5.79, 4.46, 1.81], [8.78, 4.79, 5.79], [0.13, 9.66, 9.36], [3.86, 2.59, 7.17], [6.6, 0.87, 1.87], [4.68, 1.5, 4.22], [6.39, 7.85, 0.76], [10.32, 4.65, 8.47], [2.32, 7.24, 4.14]]}}, "density": {"method": "The volume that VASP's r²SCAN+rVV10 gave after the learned potential's quench.", "known_error": "It was 4% from the measured density (root mean square) in 45 oxide glasses and dense films.", "g_per_cm3": 5.23}, "thermal_conductivity": {"method": "Calculated by the harmonic theory of Allen and Feldman, in r²SCAN+rVV10 without spin, by our plane-wave PAW DFT code. That relaxed the cell's atoms again at its volume, to 0.003 eV/Å, and found its force constants by perturbation theory, at 500 eV and Γ. They were interpolated to 4×4×4 wavevectors, with the long-ranged forces of the Born charges. A mode's diffusivity sums its couplings to the others by the heat flux, and we gave that sum's delta function a Gaussian's standard deviation of 1.3 meV, which is four spacings of the lower half of the modes. The modes have Bose–Einstein statistics, and the structure is frozen at every temperature. Anharmonicity, the long free paths of sound waves, any electrons' heat and a film's interfaces are left out.", "known_error": "It usually reads low, and it failed its check on films. For about 55 bulk oxide glasses at room temperature, it gave a median 0.8 of the measured value, and 0.65 to 1.1 for eight in ten. About a quarter of those were measured as diffusivities, which we multiplied by our own heat capacities. For 19 oxide and nitride films the median was 0.8 too, but that range was 0.5 to 1.6, and it predicted the changes between one laboratory's films no better than assuming none. In–Zn and In–Ga–Zn oxides read 0.45 to 0.75, and no oxide of Hf or Zr could be checked. Other temperatures are nearly unchecked, and the cold values can be much lower still, as Si₃N₄'s was at 100 K.", "at_300_k_w_per_m_k": 0.879, "along_x_y_and_z_at_300_k_w_per_m_k": [0.848, 0.852, 0.938], "by_temperature_w_per_m_k": {"100 K": 0.39, "150 K": 0.569, "200 K": 0.704, "250 K": 0.805, "300 K": 0.879, "400 K": 0.976, "500 K": 1.03, "600 K": 1.07}}, "dielectric_response": {"method": "Perturbation theory in r²SCAN+rVV10 by our DFT code, on a shifted 2×2×2 mesh, with the ions' part from the harmonic modes at Γ. One soft mode can dominate that part in a cell.", "known_error": "These weren't themselves checked against measurements. In 356 oxide cells both constants were a median 2% above those of a method in VASP, whose static constant erred by about 25% against measured oxides. That one was 1.6 to 1.8 times too high for five of nine films with much La or Zr, and only 0.4 to 0.6 of the four highest measured constants, those of Nb₂O₅, SrTa₂O₆, LaLuO₃ and a bismuth borate.", "electronic_dielectric_constant": 4.76, "static_dielectric_constant": 25.1, "mean_born_charges_e": {"Al": 3.27, "O": -2.51, "Ta": 6.42, "Ti": 5.08}}, "run_times": ["r²SCAN+rVV10 relaxation, perturbation theory with a field and Allen–Feldman sums in our DFT code (98 atoms): 507 s on 16 vCPUs (AMD EPYC)."]}